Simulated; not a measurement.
{"formula": "Cu2Al2SeS3", "space_group": "C2", "property": "point defect", "of": {"defect": "Mg on Al's site"}, "method": {"name": "r²SCAN supercell at one k-point, searched from several starting structures in PBEsol, corrected for its size, and set against HSE06's band edges", "program": "VASP 6.6.1, with our DFT code for the band edges and the permittivity, and pydefect 0.10.1 for the correction", "known_error": "Twenty-four acceptors' levels were 0.26 eV from measured ones on average, and mostly too deep; formation energies were 0.5 eV off for Schottky and Frenkel pairs, nearly all in halides, and a like calculation of neutral oxygen vacancies was 0.8 eV off."}, "notes": ["Charges from +1 to −1 were calculated, in a supercell of 48 atoms whose images lie 10.0 Å apart. There, at one mean-value k-point, away from Γ, VASP relaxed six defect structures with PBEsol, and then, with r²SCAN, the best at each charge that the defect held. A relaxation stops, often at its first step in the second functional, once it is predicted to gain under 4 meV more in the first or 8 meV in the second, and that gain is counted. One that runs out of steps may have up to 50 meV left. The size correction (after Kumagai and Oba) uses a static permittivity of 8.1 to 8.4 by axis.", "The remaining notes are on the crystal's structure and ground state.", "r²SCAN puts Cu's and Ag's filled d levels too high, so such a compound's gap is typically 0.6 to 1.1 eV too narrow, and can close."], "caution": "Some of these results are doubtful; see the notes after them.", "structure": {"cell": {"a": 11.871, "b": 5.365, "c": 5.369, "beta": 116.57}, "sites": [["Cu", "4c", 0.1321, 0, 0.8676], ["Al", "4c", 0.1274, 0.5205, 0.3839], ["Se", "2a", 0, 0.2625, 0], ["S", "2b", 0, 0.7578, 0.5], ["S", "4c", 0.2501, 0.2652, 0.7413]], "relaxed_in": "r²SCAN", "starting_structure": "a calculated one from the Open Quantum Materials Database"}, "values": {"host_band_gap_eV": 2.85, "stable_charges": [0, -1], "transition_levels": [{"charges": "0/-1", "above_valence_band_eV": 0.09, "below_conduction_band_eV": 2.76, "kind": "probably a shallow acceptor"}], "formation_energy_with_fermi_level_at_valence_band_top_eV": {"0": 1.35, "-1": 1.44}, "formation_energy_with_fermi_level_in_mid_gap_eV": 0.02, "growth_for_these_energies": {"favours_the_defect": "most", "chemical_potentials_from_elements_at_0_K_eV": {"Mg": -2.62, "Al": -2.26}, "in_equilibrium_with": ["the phases into which the crystal would decompose, in its place", "solid CuAlS₂ from the Materials Project", "solid MgSe from the Materials Project", "solid Cu₂AlSe₃ from OQMD"]}, "unpaired_electrons": {"0": 1, "-1": 0}}, "ground_state": {"method": "r²SCAN", "program": "our DFT code", "energy_above_hull_meV_per_atom": 5, "magnetic_order": "none"}, "notes_on_the_results": {"notes": ["Aligned by the mean electrostatic potential, HSE06's valence-band top lies 0.79 eV below r²SCAN's, and its conduction-band bottom 0.03 eV above r²SCAN's, whose gap is 2.03 eV with the supercell's settings. Unless it is said below, a deep level stays put while those edges move, so its depth changes by that edge's shift.", "At a charge of 0 the hole has a wide orbital made of the band's own states, so that hole's energy is counted from the valence-band top, and moves with it from r²SCAN to HSE06.", "At a charge of −1, it has 3 S at 2.39 Å and 1 Se at 2.50 Å, where Al had 3 S at 2.27 Å and 1 Se at 2.38 Å. At a charge of 0, with one unpaired electron, it has 3 S at 2.40 Å and 1 Se at 2.51 Å, where Al had 3 S at 2.27 Å and 1 Se at 2.38 Å.", "These energies put the crystal 5 meV per atom above its competing phases of other formulas, which is within the functional's error, so it is taken as level with them, which narrows the chemical potentials' range or fixes them.", "With the Fermi level less than 1.41 eV below the conduction-band bottom its energy is below zero, so it would form until it had pushed the Fermi level back.", "The level (0/−1) is probably shallow, since nearly all of its depth is the correction for the cell's size. Only the nearest neighbours are listed, so longer bonds may be left out. HSE06 often makes so wide a gap too narrow, by a few tenths of an eV or, in the widest, by over 2 eV, so levels may lie further from one edge or both than is given, and one just inside the true gap may be missed. The edges' error also passes into the formation energies of charged states, and of those with a shallow or localised carrier."]}, "run_times": {"this_property": ["Our DFT code, r²SCAN single point (8 atoms, 60 k-points): 7 s on 4 vCPUs (AMD EPYC).", "Our DFT code, HSE06 single point with band energies (8 atoms, 60 k-points, bands at 2 k-points): 55 s on 16 vCPUs (AMD EPYC).", "Our DFT code, r²SCAN single point with band energies (8 atoms, 128 k-points, bands at 4 k-points): 12 s on 4 vCPUs (AMD EPYC).", "Our DFT code, r²SCAN DFPT Γ-point phonons, permittivity and Born charges with their ground state (8 atoms, 96 k-points, further k-points of its own for the field's response): 36 s on 16 vCPUs (AMD EPYC).", "pydefect, finite-size charge corrections, 5 runs: 2 s each on 4 vCPUs (AMD EPYC), summing to 10 s.", "Its runs, timed or not, include those on the perfect crystal, and any on an element, but not those behind its hull of competing phases."]}}